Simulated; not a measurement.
{"formula": "Hf5MoFe4", "space_group": "P4/mmm", "property": "magnetocrystalline anisotropy and orbital moments", "method": {"name": "r²SCAN with spin–orbit coupling, in the projected form, by second variation, summed by tetrahedra", "program": "dft", "known_error": "On 20 ferromagnetic metals in our tests, given their measured structures and orders, it had the measured easy direction for 16 and the anisotropy constant within a factor of two for 10, but another order can reverse its sign. r²SCAN has no unique form for spins that can tilt. On 60 random magnets with small cells, in the DFT code but with smearing, older PAW data and coarser k-meshes, the spin–orbit part in its multicollinear form, which we trust less, differed from the projected form's by a median of 21%, and had the other sign for 6. In the projected form, second variation came within 10% of self-consistent runs for 56 of the 58 of those that had both."}, "notes": ["With so heavy an element, second variation can be a third off a self-consistent result.", "The anisotropy is for 0 K, and includes the dipolar energy. We haven't tested the orbital moments against measurements.", "The remaining notes are on the crystal's structure and ground state.", "r²SCAN puts the magnetic metals Cr, Fe and Co too low in energy beside many of their compounds, so one that has been made can seem unstable, most of all where that element is among its competing phases.", "r²SCAN can give a metal moments that are too large, or that the real one lacks, and can choose the wrong order."], "caution": "The crystal's structure or ground state is in some doubt; see the notes after the results.", "structure": {"cell": {"a": 3.179, "c": 15.899}, "sites": [["Hf", "1a", 0, 0, 0], ["Hf", "2g", 0, 0, 0.1948], ["Hf", "2g", 0, 0, 0.3906], ["Mo", "1d", 0.5, 0.5, 0.5], ["Fe", "2h", 0.5, 0.5, 0.0974], ["Fe", "2h", 0.5, 0.5, 0.2928]], "relaxed_in": "r²SCAN", "starting_structure": "a calculated one from the Alexandria database"}, "values": {"anisotropy_constant_MJ_per_m3": 0.87, "anisotropy_energy_meV_per_magnetic_atom": 0.22, "easy_axis": "c", "direction_is_clear_of_the_k_point_error": true, "orbital_moments_μB": {"spins along c": {"Hf2": -0.001, "Hf3": -0.021, "Mo": 0.002, "Fe1": 0.011, "Fe2": 0.027}, "spins along a": {"Hf2": -0.004, "Hf3": -0.022, "Mo": 0.005, "Fe1": 0.007, "Fe2": 0.03}}}, "ground_state": {"method": "r²SCAN", "program": "dft", "energy_above_hull_meV_per_atom": 101, "magnetic_order": "antiferromagnetic", "kind_of_order_is_decided_in_this_method": false}, "notes_on_the_results": {"notes": ["In the calculated order, spins are opposed in all of the Fe1–Fe1 pairs at 3.10 Å and in all of the Fe1–Fe2 pairs at 3.11 Å. An element's sites are numbered as they come in the structure. The real crystal's pattern can be another.", "Spin–orbit coupling is added to the collinear state by second variation. In r²SCAN the spin moments within atomic spheres are Hf3 ±0.16, Mo ±0.15, Fe1 ±1.16, Fe2 ±1.41 μB.", "The easy axis is c. Spins at right angles to it, along a, cost 0.218 meV per magnetic atom more, so K = 0.87 MJ/m³, to within about 0.08 from the k-points and how they are summed.", "In meV per magnetic atom, the energy along a less that along c is made of +0.201 from spin–orbit coupling in second variation with smearing, +0.028 from removing the smearing and −0.010 from the dipolar fields between the atoms (without a sample's shape). Half the change in each element's spin–orbit energy is Hf +0.024, Mo +0.037, Fe +0.079. That splits what two elements cause together equally between them, and would add up to the first part if second order were exact.", "Orbital moments are means over a site's atoms, projected on orthogonalised (Löwdin) atomic orbitals, in second variation, and positive where parallel to the atom's spin.", "The dipolar part is summed over the spin density of the run without spin–orbit coupling. It leaves out each atom's field on itself, taking an atom to be all the points that lie nearest to it. With touching spheres as the atoms, it would be −0.009 meV per magnetic atom, in place of −0.010.", "In its projected form, r²SCAN sees the spin density only along the direction that is being tested, so a tilt of the spins away from that direction has no exchange field.", "The finest k-mesh has 4,374 points. The directions' energies are summed on it by tetrahedra, which have no smearing but converge more slowly with the k-mesh. The density, the spin and orbital moments and the elements' shares have a Gaussian smearing of 0.1 eV. The PAW data and the cutoff, of 561 eV, are the defaults of the DFT code.", "The remaining notes are on the crystal's structure and ground state.", "The magnetic order is undecided, since the lowest states are too close to rank with confidence."]}, "run_times": {"this_property": ["r²SCAN single point (20 atoms, 162 k-points, spin-polarised): 60 s on 16 vCPUs (Intel Xeon).", "NumPy and SciPy, dipolar sum over the spin density: 8 s on 16 vCPUs (Intel Xeon).", "r²SCAN single point with force-theorem magnetic anisotropy, continued from the converged state, 3 runs (20 atoms, 162 k-points, spin-polarised): from 1.9 min to 12 min (4,374-point k-mesh for the non-self-consistent bands) on 16 vCPUs (Intel Xeon), summing to 19 min.", "Together these used 5.4 vCPU-hours."]}}